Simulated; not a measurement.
{"formula": "MnGeO", "space_group": "Imm2", "property": "Bader charges", "method": {"name": "r²SCAN, with Bader's analysis of the density", "program": "our DFT code", "known_error": "In our tests on over 100 crystals, our DFT code's and VASP's mean charges of an element differed by 0.01 e in the median, and by about 0.3 e at most, in perchlorates, where our DFT code's match a calculation with all the electrons."}, "notes": ["Sites are numbered by element in the order of the structure's list, and are given only where an element's atoms differ by 0.05 e or more.", "A Bader charge is not an oxidation state: in a salt it's usually smaller, and in an alloy it also counts how the atoms share the space.", "Our own script averages the atoms' charges, and gives any maximum of the density on a bond between two like atoms of a non-metal or metalloid to those atoms.", "Electrons between the atoms, as in an electride, count as an atom's unless the density has a maximum there.", "The remaining notes are on the crystal's structure and ground state.", "Without a U, r²SCAN can turn an insulating oxide or halide with moments into a metal.", "r²SCAN can give a metal moments that are too large, or that the real one lacks, and can choose the wrong order.", "r²SCAN's large moments on Mn made several metals' volumes over 5% too large in our tests."], "caution": "The crystal's structure or ground state is in some doubt; see the notes after the results.", "values": {"mean_charges_e": {"Mn": 1.37, "Ge": -0.02, "O": -1.34}, "charges_of_unlike_sites_e": {"Mn1": 1.4, "Mn2": 1.33, "Ge1": 0.41, "Ge2": -0.45}, "mean_basin_volumes_Å3": {"Mn": 10.6, "Ge": 19.6, "O": 12.5}}, "structure": {"cell": {"a": 3.402, "b": 4.097, "c": 12.266}, "sites": [["Mn", "2a", 0, 0, 0], ["Mn", "2a", 0, 0, 0.3804], ["Ge", "2b", 0, 0.5, 0.1645], ["Ge", "2b", 0, 0.5, 0.6997], ["O", "2b", 0, 0.5, 0.0008], ["O", "2b", 0, 0.5, 0.4076]], "relaxed_in": "r²SCAN", "starting_structure": "a calculated one from the Alexandria database"}, "ground_state": {"method": "r²SCAN", "program": "our DFT code", "energy_above_hull_meV_per_atom": 281, "magnetic_order": "antiferromagnetic"}, "notes_on_the_results": {"notes": ["The remaining notes are on the crystal's structure and ground state.", "In its magnetic order, a distortion strains the crystal by up to 1.0% and shifts atoms by up to 0.06 Å, which is averaged out in the structure that is given."]}, "run_times": {"this_property": ["Our DFT code, r²SCAN single point with Bader charges (12 atoms, 576 k-points, spin-polarised): 38 s on 16 vCPUs (AMD EPYC)."]}}